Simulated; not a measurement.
{"formula": "Rb3Ba2RhO6", "space_group": "C2/m", "property": "orbital make-up of the electronic states", "method": {"name": "r²SCAN, with Löwdin's projections of the states", "program": "our DFT code", "known_error": "In our tests on 61 crystals, our DFT code and VASP agreed within 0.05 eV on a centre and 1 point on a share nine times in ten, but another choice of orbitals often changes a share by 10 to 60% of itself, and typically moves a centre by 0.1 eV, or by 0.3 for an early metal's d and 0.7 for a metal's p."}, "notes": ["Our DFT code projects the states on free atoms' orbitals, made orthogonal by Löwdin's method, and our own script averages over energy, so counts and shares are approximate.", "A shell's centre is the mean energy of the middle 80% of its filled states, over all its element's atoms, and its marks are the means around their 10% and 90% points. Its count includes its share of the bonds, so a formally empty shell has one too.", "What a shell has below the lowest energy that is counted, as in the 2s bands of N, O and F, is left out, so its count can be short.", "Energies are from the valence-band top, and states are counted down to −12 eV, or −17 for Rb 4p and Ba 5p. A shell may have gaps between its marks, so its centre is a mean and needn't be a level. Weight in a distant band can pull a mark far out, and the centre too.", "The shares of the highest filled and the lowest empty state are means over any states that are degenerate with them. Those within 0.3 eV can differ, since a flatter band nearby can outweigh that state.", "The rest of the states lies in shells that aren't named, such as most elements' outer s, or in no orbital, as between the atoms. Most metals' empty p shells aren't projected on, so their neighbours' counts and shares take in part of that weight.", "The empty d shell of Ba is projected on for the shares, and not for the counts.", "The d shell of Ba is wide enough to take in part of the neighbours' states, so its weight in the filled states can be too high.", "These states are calculated without spin–orbit coupling, which would split Ba 5p and Rb 4p.", "The remaining notes are on the crystal's structure and ground state.", "r²SCAN can choose the wrong magnetic order, or give one to a crystal that really has none."], "caution": "The crystal's structure or ground state is in some doubt; see the notes after the results.", "structure": {"cell": {"a": 6.362, "b": 11.062, "c": 6.706, "beta": 108.56}, "sites": [["Rb", "2a", 0, 0, 0], ["Rb", "4g", 0, 0.3402, 0], ["Ba", "4h", 0, 0.1667, 0.5], ["Rh", "2d", 0, 0.5, 0.5], ["O", "4i", 0.2926, 0, 0.6841], ["O", "8j", 0.1898, 0.3707, 0.6816]], "relaxed_in": "r²SCAN", "starting_structure": "a calculated one from the Alexandria database"}, "values": {"filled_shells": {"Rb 4p": {"electrons_per_atom": 5.9, "centre_eV": -11.46, "lower_mark_eV": -12.1, "upper_mark_eV": -11.1}, "Ba 5p": {"electrons_per_atom": 5.8, "centre_eV": -11.75, "lower_mark_eV": -12.3, "upper_mark_eV": -10.5}, "Rh 4d": {"electrons_per_atom": 6.8, "centre_eV": -3.96, "lower_mark_eV": -5.4, "upper_mark_eV": -0.5}, "O 2p": {"electrons_per_atom": 5.1, "centre_eV": -2.32, "lower_mark_eV": -4.6, "upper_mark_eV": -1.0}}, "shares_within_0.3_eV_of_the_valence_band_top_percent": {"O 2p": 47, "Rh 4d": 44, "Ba 5d": 3, "the rest": 5}, "shares_within_0.3_eV_of_the_conduction_band_bottom_percent": {"Rh 4d": 50, "O 2p": 43, "Ba 5d": 2, "the rest": 5}, "shares_of_the_highest_filled_state_percent": {"O 2p": 52, "Rh 4d": 41, "Ba 5d": 2, "the rest": 5}, "shares_of_the_lowest_empty_state_percent": {"Rh 4d": 53, "O 2p": 38, "Ba 5d": 4, "the rest": 6}, "other_spins_edge_below_the_valence_band_top_eV": 0.3, "other_spins_edge_above_the_conduction_band_bottom_eV": 1.57, "top_and_bottom_have_opposite_spins": false}, "ground_state": {"method": "r²SCAN", "program": "our DFT code", "energy_above_hull_meV_per_atom": 50, "magnetic_order": "ferromagnetic", "kind_of_order_is_decided_in_this_method": false}, "notes_on_the_results": {"notes": ["The highest energy at which Rb 4p holds most of the states is −10.95 eV, and the next band begins 5.20 eV above that. The highest energy at which Ba 5p holds most of the states is −11.95 eV, with no empty range between that and the next filled states.", "The remaining notes are on the crystal's structure and ground state.", "The magnetic order is undecided, since the lowest states are too close to rank with confidence.", "The gap depends on the order: in r²SCAN and on the same k-points, another state, with opposed spins and no net moment, has a gap that is 0.16 eV wider.", "A distortion to a lower symmetry shifts atoms by up to 0.06 Å, which is averaged out in the structure that is given.", "Without a U, the gap in r²SCAN of a compound with moments on an open d shell can be several times too narrow.", "The ground state leaves out spin–orbit coupling, which is strong on Rh, and can change or remove the moments, and with them the order and any gap."]}, "run_times": {"this_property": ["Our DFT code, r²SCAN single point with density of states, 2 runs (24 atoms, 75 k-points, 486-point k-mesh for the density of states, spin-polarised): 5.8 to 7.0 min each on 16 vCPUs (Intel Xeon).", "Of these, the runs added for the analysis of the shells (methods run: r²SCAN) used 1.9 vCPU-hours.", "Of these, the runs added for the analysis of the band edges (methods run: r²SCAN) used 92 vCPU-minutes.", "A calculation may also rest on runs that weren't added for it."]}}